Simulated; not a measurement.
{"material": "amorphous Ta₅₈Ti₂₄Si₁₈ oxide", "family": "optical oxide films and glasses", "design": {"base": "Ta", "second": "Si", "second_percent": 18, "third": "Ti", "third_percent": 24, "fourth": null, "fourth_percent": 0}, "nominal_atomic_percent": {"O": 69.6, "Si": 5.47, "Ta": 17.63, "Ti": 7.29}, "method": "One cell of this glass, which learned potentials quenched from the melt and DFT then relaxed. One cell's values scatter about the glass's. Springs kept the hot anions from pairing. So fast a quench leaves more disorder than a real glass has, and the composition may really crystallise or unmix. VASP then calculated the cells in r²SCAN+rVV10 at one k-point, without spin. A cell counts as relaxed if no force is over 0.15 eV/Å. A learned potential proposes how the ions follow a strain or a field, and directions in which it slides are pinned. That can leave one cell's modulus a fifth too high. The moduli are Voigt's averages, an upper bound. Neighbours are counted within 1.32 times the cation's usual distance to its three nearest anions, and their means are over the cations. The mean bond length averages each kind of bond's median. The formation energy is from the elements' crystals and molecules, whose runs had their own cutoff and k-meshes, with no correction. The electrons' responses are plain r²SCAN's. The spectrum is of independent electrons on a finer mesh, with the empty bands raised by HSE06's shift. Tauc's line is fitted where α is 30,000 to 200,000 per cm, and no gap is given where it ends well below the cells' lowest transitions. The index is at 633 nm, from ε∞ in a finite field, with that spectrum's dispersion.", "check_against_measurements": {"summary": "Against measurements on dense films and bulk glasses of oxides and oxynitrides, this method's mean error, and its root-mean-square error in a change, were: density 1% low and 5% (45 cases); Young's modulus 18% low and 21% (29 cases); index 1% high and 3% (34 cases); dielectric constant κ 3% low and 37% (76 cases); Tauc gap 13% low and 23% (31 cases, and 1 with no value). Over amorphous materials of all sorts, they were 1% high and 2% for 50 bond lengths, and 1% high and 13% for 53 coordination numbers. No formation energy or thermal conductivity was compared.", "properties": {"density": {"bar": "met", "least_change_taken_as_resolved": "12%"}, "Young's modulus": {"bar": "missed, with an error in a change of 21% (23% among films), against a bar of 11% and 64% for predicting no change", "least_change_taken_as_resolved": "26%"}, "refractive index": {"bar": "missed, with an error in a change of 4.1% among films, against a bar of 3.5% and 19% for predicting no change", "least_change_taken_as_resolved": "7%"}, "dielectric constant κ": {"bar": "missed, with an error in a change of 37% (45% among films), against a bar of 15% and 90% for predicting no change", "least_change_taken_as_resolved": "57%"}, "Tauc gap": {"bar": "missed, with an error in a change of 23%, against a bar of 9% and 39% for predicting no change", "least_change_taken_as_resolved": "26%"}, "mean bond length": {"bar": "missed, with an error in a change of 2.7% among films, against a bar of 2% and 22% for predicting no change", "least_change_taken_as_resolved": "4%"}, "mean coordination number": {"bar": "missed, with an error in a change of 13% (15% among films), against a bar of 10% and 69% for predicting no change", "least_change_taken_as_resolved": "17%"}}}, "atoms_in_the_cell": {"O": 71, "Si": 6, "Ta": 18, "Ti": 7}, "density_g_per_cm3": 6.113, "youngs_modulus_gpa": 99.468, "mean_coordination": 5.194, "mean_bond_length_angstrom": 1.884, "formation_energy_ev_per_atom": -3.063, "static_dielectric_constant": 17.898, "refractive_index": 2.078, "tauc_gap_ev": 4.254, "bulk_modulus_gpa": 81.455, "shear_modulus_gpa": 38.361, "electronic_dielectric_constant": 4.143, "hse06_gap_between_levels_at_gamma_ev": 4.36, "failures": [], "structure_from_the_learned_potential": {"cubic_cell_side_angstrom": 11.002, "positions_angstrom": {"O": [[7.039, 1.863, 4.389], [9.203, 2.552, 9.574], [4.762, 5.444, 6.602], [3.64, 10.212, 6.887], [1.832, 7.715, 2.933], [1.496, 3.148, 9.66], [1.353, 5.037, 7.104], [2.137, 5.803, 4.72], [6.227, 10.601, 2.058], [3.155, 3.273, 7.157], [10.322, 2.57, 0.775], [1.08, 7.939, 0.074], [8.833, 0.723, 1.365], [0.973, 2.209, 2.593], [8.677, 4.457, 5.971], [4.36, 4.26, 10.492], [2.849, 5.96, 9.109], [10.512, 6.469, 1.876], [6.208, 4.896, 2.069], [8.184, 10.221, 3.501], [8.543, 4.999, 0.41], [10.851, 2.894, 7.293], [5.367, 2.241, 2.039], [10.689, 0.711, 8.617], [5.846, 7.61, 7.777], [4.587, 1.132, 10.064], [9.359, 8.239, 4.856], [10.362, 9.961, 10.807], [2.523, 0.348, 3.613], [0.125, 9.858, 3.299], [5.656, 2.458, 6.546], [7.431, 4.142, 8.503], [9.287, 7.266, 10.263], [3.806, 9.133, 3.372], [8.205, 9.206, 1.098], [9.967, 1.111, 4.114], [5.995, 0.18, 7.755], [8.222, 3.21, 2.461], [1.227, 4.701, 0.999], [8.271, 10.558, 6.058], [4.4, 9.253, 9.364], [10.726, 10.31, 6.371], [6.781, 6.572, 5.438], [9.36, 9.029, 8.368], [9.847, 4.965, 8.646], [8.436, 10.996, 9.596], [10.654, 5.924, 5.279], [1.615, 1.128, 6.072], [1.521, 9.66, 8.71], [0.863, 0.87, 10.868], [0.597, 7.15, 8.347], [2.556, 0.889, 8.346], [3.551, 2.866, 4.507], [8.183, 5.975, 3.514], [6.691, 2.753, 10.85], [5.786, 10.604, 5.072], [4.719, 7.96, 5.477], [8.685, 6.886, 7.202], [6.405, 7.954, 3.157], [2.183, 10.016, 1.115], [3.168, 6.311, 0.734], [8.328, 1.671, 7.19], [1.893, 9.161, 5.275], [5.125, 6.758, 10.14], [6.836, 8.706, 9.853], [10.362, 4.026, 3.075], [2.666, 7.282, 6.757], [4.191, 6.434, 3.546], [3.043, 2.381, 0.977], [0.945, 3.507, 5.032], [5.814, 4.286, 4.468]], "Si": [[0.968, 5.028, 5.503], [5.509, 8.048, 9.279], [3.848, 5.795, 10.374], [7.889, 10.524, 1.948], [1.925, 6.381, 7.858], [5.499, 6.868, 6.418]], "Ta": [[1.391, 6.691, 1.387], [1.624, 2.536, 7.889], [9.041, 3.534, 7.511], [1.94, 2.018, 4.305], [5.597, 9.568, 3.532], [8.845, 6.477, 5.416], [9.787, 10.099, 4.573], [4.368, 10.953, 8.535], [2.94, 7.541, 4.791], [9.275, 10.817, 7.744], [1.773, 10.318, 6.9], [5.968, 6.038, 3.486], [8.629, 8.992, 10.271], [4.838, 2.574, 0.236], [1.303, 2.878, 0.616], [6.796, 0.987, 6.0], [9.963, 1.021, 10.548], [9.206, 5.149, 2.153]], "Ti": [[9.87, 6.744, 8.597], [7.968, 3.783, 10.162], [1.963, 9.803, 2.879], [9.917, 2.243, 2.718], [1.167, 9.788, 10.573], [6.504, 3.141, 3.084], [4.55, 3.709, 5.951]]}}, "structure_relaxed_by_dft": {"cubic_cell_side_angstrom": 10.998, "positions_angstrom": {"O": [[7.064, 1.866, 4.389], [9.197, 2.556, 9.576], [4.732, 5.461, 6.571], [3.641, 10.209, 6.882], [1.825, 7.709, 2.933], [1.489, 3.149, 9.647], [1.38, 5.016, 7.109], [2.137, 5.788, 4.706], [6.218, 10.597, 2.042], [3.167, 3.25, 7.143], [10.305, 2.587, 0.787], [1.07, 7.93, 0.045], [8.827, 0.714, 1.354], [0.969, 2.214, 2.59], [8.647, 4.452, 5.959], [4.373, 4.252, 10.501], [2.871, 5.957, 9.104], [10.498, 6.457, 1.875], [6.243, 4.906, 2.057], [8.168, 10.213, 3.501], [8.541, 5.004, 0.389], [10.825, 2.897, 7.279], [5.354, 2.238, 2.077], [10.701, 0.723, 8.616], [5.819, 7.614, 7.776], [4.58, 1.12, 10.081], [9.358, 8.235, 4.871], [10.37, 9.973, 10.8], [2.526, 0.345, 3.629], [0.112, 9.854, 3.277], [5.673, 2.482, 6.531], [7.419, 4.14, 8.514], [9.311, 7.252, 10.259], [3.794, 9.126, 3.362], [8.22, 9.187, 1.1], [9.985, 1.11, 4.126], [5.98, 0.202, 7.751], [8.234, 3.211, 2.441], [1.211, 4.706, 0.979], [8.272, 10.556, 6.059], [4.391, 9.247, 9.378], [10.722, 10.306, 6.357], [6.775, 6.571, 5.439], [9.4, 9.027, 8.369], [9.856, 4.961, 8.619], [8.439, 10.991, 9.587], [10.653, 5.919, 5.316], [1.616, 1.127, 6.077], [1.532, 9.654, 8.698], [0.857, 0.891, 10.885], [0.61, 7.147, 8.33], [2.551, 0.894, 8.352], [3.55, 2.875, 4.492], [8.185, 5.975, 3.531], [6.691, 2.715, 10.875], [5.782, 10.614, 5.071], [4.721, 7.985, 5.46], [8.653, 6.893, 7.216], [6.409, 7.956, 3.163], [2.171, 10.021, 1.124], [3.157, 6.309, 0.735], [8.325, 1.673, 7.187], [1.887, 9.161, 5.249], [5.142, 6.758, 10.154], [6.855, 8.711, 9.827], [10.357, 4.042, 3.093], [2.675, 7.283, 6.745], [4.188, 6.437, 3.528], [3.037, 2.385, 1.005], [0.935, 3.494, 5.039], [5.825, 4.283, 4.46]], "Si": [[0.974, 5.02, 5.509], [5.512, 8.051, 9.286], [3.862, 5.791, 10.379], [7.877, 10.509, 1.94], [1.944, 6.374, 7.855], [5.488, 6.882, 6.408]], "Ta": [[1.374, 6.687, 1.382], [1.614, 2.538, 7.866], [9.024, 3.535, 7.507], [1.936, 2.019, 4.3], [5.588, 9.567, 3.531], [8.836, 6.467, 5.43], [9.773, 10.09, 4.572], [4.352, 10.947, 8.539], [2.945, 7.53, 4.774], [9.284, 10.819, 7.743], [1.768, 10.306, 6.883], [5.975, 6.038, 3.484], [8.651, 8.983, 10.263], [4.823, 2.56, 0.264], [1.298, 2.878, 0.598], [6.788, 0.983, 6.012], [9.951, 1.028, 10.558], [9.176, 5.141, 2.15]], "Ti": [[9.876, 6.736, 8.586], [7.939, 3.764, 10.179], [1.948, 9.8, 2.889], [9.928, 2.258, 2.733], [1.18, 9.771, 10.568], [6.516, 3.126, 3.101], [4.545, 3.718, 5.937]]}}, "run_times": ["melt and quench on the learned potential PET-MAD-S 1.6 (with VASP's single points, to correct its pressure), 6 runs (102 atoms): 8,536 to 13,306 s each on 4 vCPUs (AMD EPYC).", "r²SCAN+rVV10 relaxation in VASP, 6 runs (102 atoms): 711 to 3,764 s each on 16 vCPUs (AMD EPYC, Intel Xeon).", "r²SCAN response to a field in VASP, 4 runs (102 atoms): 1,377 to 5,013 s each on 16 vCPUs (AMD EPYC, Intel Xeon).", "r²SCAN response to a field in VASP (again, by damped steps, as the Born charges had missed their sum rule), 2 runs (102 atoms): 2,570 to 6,568 s each on 16 vCPUs (AMD EPYC, Intel Xeon).", "r²SCAN+rVV10 force constants in VASP, 4 runs (102 atoms): 1,133 to 1,552 s each on 16 vCPUs (AMD EPYC).", "r²SCAN+rVV10 elastic constants in VASP, 5 runs (102 atoms): 1,120 to 2,089 s each on 16 vCPUs (AMD EPYC, Intel Xeon).", "HSE06 levels in VASP, 4 runs (102 atoms): 222 to 455 s each on 16 vCPUs (AMD EPYC, Intel Xeon).", "r²SCAN optical spectrum in VASP, 4 runs (102 atoms): 558 to 1,850 s each on 16 vCPUs (AMD EPYC, Intel Xeon).", "r²SCAN+rVV10 elastic constants in VASP, with no result: 1,523 s on 16 vCPUs (AMD EPYC)."]}